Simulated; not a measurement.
{"formula": "CuGaO2", "space_group": "R-3m", "property": "the electronic and static permittivities, Born charges and optical vibrations at Γ", "method": {"name": "the dielectric response, starting from the crystal as relaxed in HSE06", "program": "our DFT code", "run_in": "HSE06", "as_run": ["Our DFT code calculated the response to a field and the vibrations at Γ by perturbation theory in HSE06, for the relaxed crystal."], "by_quantity": ["birefringence: HSE06, of the electrons alone, at long wavelengths; in size", "refractive index: HSE06, of the electrons alone, at long wavelengths"], "in_general": "Perturbation theory gives the electronic permittivity and, except in most magnets, the Born charges. Where it can't take the ground state's functional, another stands in. Harmonic vibrations give the ions' part. Against measurements, r²SCAN's electronic permittivity was typically 5% off (HSE06's 2%), at worst 31% high or 66% low, and the top frequency 3%. Across 120 crystals, r²SCAN's static permittivity was typically 4% off below 20, and 21% above. Our DFT code gives the electrons' response and force constants. A repeat uses VASP. Our own scripts take slopes where runs give only forces or Berry phases, impose symmetry and sum rules, find the modes, and apply Gonze and Lee's formulas."}, "notes": ["Our DFT code calculated the response to a field and the vibrations at Γ by perturbation theory in HSE06, for the relaxed crystal."], "values": {"electronic_permittivity": 4.74, "static_permittivity": 9.2, "refractive_index": 2.176, "birefringence": 0.235, "lowest_optical_vibration_at_Γ_in_cm⁻¹": 130, "highest_vibration_at_Γ_without_the_longitudinal_shift_in_cm⁻¹": 729, "highest_vibration_at_Γ_with_the_longitudinal_shift_in_cm⁻¹": 764}, "structure": {"cell": {"a": 2.98, "c": 17.136}, "sites": [["Cu", "3a", 0, 0, 0], ["Ga", "3b", 0, 0, 0.5], ["O", "6c", 0, 0, 0.1082]], "relaxed_in": "HSE06", "starting_structure": "a calculated one from the Materials Project"}, "notes_on_the_results": {"notes": ["Electronic permittivity ε∞, with the ions held: 5.07 in the plane of a and b and 4.07 along c, with a mean of 4.74. Well below the gap and above the vibrations, the mean gives a refractive index of 2.176, and the birefringence is 0.235, with the lower index for a field along c.", "Born charges in e, as means over directions: Cu +0.97 (principal values +0.67, +0.67 and +1.56), Ga +3.22 (principal values +2.73, +3.46 and +3.46), O −2.09.", "Static permittivity, with the ions free and the cell held: 10.6 in the plane of a and b and 6.31 along c, with a mean of 9.20. Of the 4.46 that the ions add to the mean, 3.70 comes from the vibration at 379 cm⁻¹ (kinetic energy 76% O and 23% Ga) and 0.67 from that at 624 cm⁻¹ (80% O and 14% Cu). The polar vibrations' mean frequency, weighted by what each adds and taken over inverse squares, is 398 cm⁻¹.", "Optical vibrations at Γ, without the longitudinal shift, in cm⁻¹: 130* (×2), 348*, 366 (×2), 379* (×2), 624*, 729. Those marked * are infrared-active. The lowest one's kinetic energy is 60% Cu and 35% Ga, and the highest one's 100% O. With the field that a long polar wave brings, the highest frequency in any direction is 764 cm⁻¹, and that vibration's kinetic energy is 81% O."]}, "run_times": {"this_calculation": ["Our DFT code, HSE06 DFPT Γ-point phonons with their ground state (4 atoms, 432 k-points): 66 s on 16 vCPUs (AMD EPYC).", "Our DFT code, HSE06 single point (4 atoms, 100 k-points): 4 s on 16 vCPUs (AMD EPYC).", "Our DFT code, HSE06 DFPT permittivity and Born charges with their ground state, 2 runs (4 atoms): 3.2 min (100 k-points) and 7.8 min (400 k-points, 400-point k-mesh for the field's response in a reduced basis, 4×4×4 k-mesh for the exact exchange in that response) on 16 vCPUs (AMD EPYC).", "Together these used 3.2 vCPU-hours."]}}